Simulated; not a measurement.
{"material": "amorphous SiO₂/largely crystalline HfO₂ with an oxide layer of 50% Be and 50% Mg", "family": "dipole layers between amorphous silica and largely crystalline hafnia", "design": {"dopant": "Mg", "codopant": "Be", "share": 50}, "added_cations_1e14_per_cm2": {"Be": 3.63, "Mg": 3.63}, "method": "Learned potentials made this structure. NEP89 quenched the two films, and PET-MAD relaxed them, and then, with every mass set to 25 u, melted the middle of the stack at 5000 K, held it at 3200 K for 4.5 ps, cooled it to 1400 K in 9 ps and then to 100 K, and relaxed it. r²SCAN at 500 eV (PAW, Γ point, dipole correction) then relaxed it for up to 12 steps, towards 0.12 eV/Å. Atoms tagged 0 stayed where the potentials put them, and those tagged 2 moved as one body. The undoped stacks' and crystalline oxides' values were calculated beforehand in the DFT code, with the same PAW files. A threshold shift is the vacuum step of a blank, which is the same stack with a layer of HfO₂, less this stack's.", "check_against_measurements": "This method missed its check: for six elements, differences between mean shifts were 0.32 V off, where 0.25 was allowed and predicting no change gives 0.44. That supports a large change's direction, and not its size. The other quantities are unchecked. No measured shift was compared for Be.", "limits": "There is no silicon channel, gate metal or fixed charge, and the layer was put at the interface by hand. The potentials have no explicit long-range electrostatics. PET-MAD's energies favour large dipoles more than r²SCAN's do, so it probably exaggerates differences between layers. The slab's free faces can set its gap. The melt's height is fixed by an assumed volume for each oxide, which the added thickness mostly repeats.", "note": "This is one small glass. Its step scatters from glass to glass by 0.6 to 1.2 V, depending on the layer, so only the mean of many is a prediction. A state's shares are as the DFT code divides it among the atoms, and another division would give other shares.", "zero_of_the_shifts": "The blank only adds HfO₂ to HfO₂, which should shift nothing, yet its vacuum step lies 0.26 ± 0.05 V from that of the stack with no layer, for an unknown cause. So the zero of these shifts is unsure by about that much, and those from the blank were mostly more negative than the measured ones. This layer's mean shift is negative from the blank and positive from the stack with no layer, so the calculation doesn't show which way it moves a threshold.", "threshold_shift_of_all_cells_V": {"mean": -0.134, "standard_error": 0.073, "cells": 125, "mean_from_the_stack_with_no_layer": 0.137}, "r2SCAN": {"vacuum_step_hafnia_less_silica_eV": -1.809, "slab_gap_eV": 2.652, "highest_filled_state_shares": {"O": 0.92, "Si": 0.0, "Hf": 0.01, "Be": 0.07, "Mg": 0.0}, "lowest_empty_state_shares": {"O": 0.39, "Si": 0.0, "Hf": 0.61, "Be": 0.0, "Mg": 0.0}, "threshold_shift_V": 0.833, "largest_force_left_eV_per_angstrom": 0.033, "dopants": {"Be": {"effective_coordination_number": 2.69, "oxygen_bond_angstrom": 1.537, "share_of_its_oxygens_on_Si": 0.56, "share_of_its_oxygens_on_Hf": 0.33}, "Mg": {"effective_coordination_number": 4.46, "oxygen_bond_angstrom": 2.055, "share_of_its_oxygens_on_Si": 0.62, "share_of_its_oxygens_on_Hf": 0.44}}, "Si_O_Si_bridges": 39, "oxygens_on_one_Si": 18, "O_O_bonds": 0}, "structure_from_the_learned_potentials": {"cell_angstrom": [10.5, 10.5, 28.0], "elements": "O O O O O O Si O Si Si Si O O O O O Si Si Si O O O O O O Si Si Si O O O Si O O O O Si O O O O Si O O O O Si Si O O Si Si O O Si O O O O O Si Si Si Si O O O Si O O O Si O O Hf O O Hf O Hf O O O Hf O Hf O O O O Hf O Hf Hf Hf Hf O O O O O O Hf O O O Hf O Hf O O O O Hf O O Hf Hf O O O Hf O O Hf O Hf O O O Hf Hf O O O Hf Hf O O O O Hf O O Be O O Be Mg O O Mg O O Mg Be Be O Mg O", "tags": "1011100110110100010100100110001000010111100100001000111100111110010101012111221222212211122121112112112221111211222212122112211221112212211122211111111111111111", "positions_angstrom": [[7.777, 2.672, 9.82], [5.072, 6.774, 6.579], [5.549, 6.487, 10.131], [7.473, 4.781, 11.305], [2.498, 8.162, 11.243], [7.881, 7.636, 6.241], [1.552, 8.604, 6.584], [3.376, 5.502, 10.859], [4.535, 5.301, 9.761], [4.148, 9.952, 6.416], [8.718, 8.512, 16.037], [5.344, 2.972, 17.157], [2.979, 3.093, 6.486], [3.672, 2.034, 12.79], [3.766, 5.393, 8.308], [9.77, 1.144, 8.673], [4.413, 2.364, 6.717], [7.93, 0.311, 14.392], [8.202, 1.289, 9.077], [2.024, 3.303, 14.206], [1.189, 4.68, 8.068], [5.832, 3.13, 6.409], [2.082, 10.49, 12.242], [2.469, 7.542, 7.448], [9.342, 5.638, 5.52], [2.181, 6.56, 11.052], [3.584, 0.595, 12.054], [9.357, 4.074, 5.967], [6.7, 7.83, 8.433], [0.802, 9.751, 7.448], [1.26, 6.638, 9.735], [0.252, 5.694, 8.929], [4.373, 0.968, 5.869], [9.897, 6.681, 7.928], [2.63, 5.498, 5.985], [8.167, 7.251, 10.6], [3.447, 0.871, 8.87], [6.328, 2.512, 12.008], [0.643, 9.881, 10.083], [5.392, 3.948, 9.945], [9.173, 6.007, 12.754], [7.42, 2.819, 6.689], [1.883, 1.278, 8.687], [0.842, 5.574, 15.116], [0.444, 3.66, 5.879], [4.423, 2.023, 8.306], [1.805, 4.212, 6.611], [0.62, 0.262, 8.687], [9.186, 1.144, 15.125], [3.784, 10.035, 8.009], [9.432, 7.019, 6.388], [6.34, 7.835, 6.855], [5.979, 9.671, 16.889], [9.756, 5.144, 10.101], [6.626, 7.655, 10.048], [1.393, 6.012, 12.32], [8.34, 2.939, 5.281], [7.462, 1.465, 7.622], [6.271, 8.818, 11.1], [3.831, 0.738, 10.433], [3.5, 2.623, 14.289], [8.716, 5.786, 11.181], [1.34, 4.082, 15.434], [3.541, 6.37, 7.034], [8.438, 3.956, 7.365], [7.832, 0.089, 10.067], [2.795, 9.296, 5.711], [6.721, 3.448, 10.767], [5.598, 9.187, 6.291], [0.013, 8.652, 12.237], [0.24, 7.899, 5.845], [1.32, 9.283, 11.466], [7.583, 2.996, 20.701], [3.218, 1.276, 18.906], [2.092, 6.462, 18.663], [6.801, 5.382, 14.092], [7.582, 9.997, 20.701], [3.744, 1.242, 21.198], [0.557, 2.283, 18.303], [1.079, 6.491, 22.293], [7.626, 1.244, 22.658], [10.111, 6.493, 20.899], [10.11, 2.993, 20.901], [6.982, 3.143, 18.517], [2.374, 4.742, 22.669], [1.079, 2.991, 22.294], [0.984, 10.395, 17.038], [3.354, 9.514, 16.855], [6.612, 1.19, 14.943], [7.626, 4.743, 22.656], [6.333, 2.99, 22.288], [8.112, 7.184, 16.7], [8.996, 4.742, 21.185], [2.282, 3.148, 18.578], [4.579, 4.801, 16.672], [7.369, 9.848, 18.621], [10.433, 1.241, 22.714], [0.955, 4.871, 18.568], [7.912, 9.225, 14.831], [5.187, 1.24, 22.719], [8.498, 3.578, 14.048], [5.477, 7.748, 13.56], [1.079, 9.99, 22.294], [10.432, 4.743, 22.715], [2.333, 6.495, 20.712], [8.396, 2.77, 17.251], [9.8, 1.099, 17.245], [8.608, 4.764, 19.04], [5.305, 1.032, 16.462], [10.109, 9.991, 20.902], [10.199, 8.153, 15.472], [3.015, 6.797, 16.897], [4.857, 9.991, 20.906], [6.333, 6.49, 22.287], [2.374, 1.245, 22.67], [5.186, 8.24, 22.719], [4.795, 8.066, 17.252], [8.996, 1.242, 21.186], [8.688, 8.221, 19.168], [2.331, 2.996, 20.71], [7.584, 6.495, 20.701], [7.626, 6.556, 18.562], [5.347, 6.547, 15.99], [2.374, 8.244, 22.667], [3.746, 8.241, 21.196], [3.546, 8.285, 19.082], [0.448, 6.991, 13.685], [5.186, 4.741, 22.719], [7.625, 8.243, 22.655], [8.879, 0.874, 19.044], [2.302, 9.957, 18.586], [1.645, 8.504, 16.142], [10.432, 8.24, 22.716], [4.857, 2.991, 20.906], [6.166, 7.988, 18.72], [6.333, 9.99, 22.288], [8.997, 8.241, 21.185], [6.199, 5.066, 18.07], [3.682, 1.427, 15.382], [6.318, 1.145, 18.448], [4.858, 6.49, 20.904], [3.744, 4.741, 21.197], [2.331, 9.997, 20.711], [3.576, 4.797, 18.928], [5.936, 6.609, 14.374], [2.545, 3.945, 16.615], [1.983, 8.08, 14.304], [8.211, 5.05, 13.712], [9.917, 3.959, 17.822], [4.839, 10.233, 12.561], [8.76, 9.775, 17.097], [6.482, 3.385, 13.857], [1.114, 8.134, 18.184], [0.018, 3.246, 15.923], [8.701, 9.336, 11.456], [5.39, 8.736, 12.5], [9.33, 2.747, 14.936], [8.004, 0.182, 12.795], [6.479, 0.521, 11.584], [4.612, 3.776, 14.726]]}, "structure_after_r2SCAN": {"cell_angstrom": [10.5, 10.5, 28.0], "elements": "O O O O O O Si O Si Si Si O O O O O Si Si Si O O O O O O Si Si Si O O O Si O O O O Si O O O O Si O O O O Si Si O O Si Si O O Si O O O O O Si Si Si Si O O O Si O O O Si O O Hf O O Hf O Hf O O O Hf O Hf O O O O Hf O Hf Hf Hf Hf O O O O O O Hf O O O Hf O Hf O O O O Hf O O Hf Hf O O O Hf O O Hf O Hf O O O Hf Hf O O O Hf Hf O O O O Hf O O Be O O Be Mg O O Mg O O Mg Be Be O Mg O", "tags": "1011100110110100010100100110001000010111100100001000111100111110010101012111221222212211122121112112112221111211222212122112211221112212211122211111111111111111", "positions_angstrom": [[7.785, 2.66, 9.824], [5.072, 6.774, 6.579], [5.498, 6.462, 10.111], [7.39, 4.733, 11.251], [2.444, 8.098, 11.283], [7.881, 7.636, 6.241], [1.552, 8.604, 6.584], [3.352, 5.445, 10.87], [4.502, 5.267, 9.757], [4.148, 9.952, 6.416], [8.417, 8.365, 15.861], [5.022, 2.802, 16.986], [2.979, 3.093, 6.486], [3.528, 1.998, 12.675], [3.766, 5.393, 8.308], [9.77, 1.144, 8.673], [4.413, 2.364, 6.717], [7.646, 0.194, 14.26], [8.202, 1.289, 9.077], [1.738, 3.191, 14.033], [1.189, 4.68, 8.068], [5.832, 3.13, 6.409], [1.975, 10.433, 12.207], [2.469, 7.542, 7.448], [9.342, 5.638, 5.52], [2.15, 6.497, 11.057], [3.478, 0.522, 12.024], [9.357, 4.074, 5.967], [6.7, 7.83, 8.433], [0.802, 9.751, 7.448], [1.273, 6.625, 9.715], [0.252, 5.694, 8.929], [4.373, 0.968, 5.869], [9.897, 6.681, 7.928], [2.63, 5.498, 5.985], [8.076, 7.234, 10.6], [3.447, 0.871, 8.87], [6.19, 2.427, 11.902], [0.63, 9.835, 10.043], [5.363, 3.916, 9.87], [9.001, 5.93, 12.717], [7.42, 2.819, 6.689], [1.883, 1.278, 8.687], [0.571, 5.448, 15.001], [0.444, 3.66, 5.879], [4.423, 2.023, 8.306], [1.805, 4.212, 6.611], [0.62, 0.262, 8.687], [8.904, 1.007, 14.991], [3.784, 10.035, 8.009], [9.432, 7.019, 6.388], [6.34, 7.835, 6.855], [5.681, 9.493, 16.702], [9.716, 5.166, 10.084], [6.548, 7.642, 10.03], [1.278, 5.903, 12.248], [8.34, 2.939, 5.281], [7.462, 1.465, 7.622], [6.141, 8.815, 11.047], [3.831, 0.661, 10.421], [3.228, 2.551, 14.16], [8.617, 5.751, 11.125], [1.044, 3.941, 15.276], [3.541, 6.37, 7.034], [8.438, 3.956, 7.365], [7.786, 0.055, 9.999], [2.795, 9.296, 5.711], [6.656, 3.391, 10.716], [5.598, 9.187, 6.291], [-0.099, 8.571, 12.14], [0.24, 7.899, 5.845], [1.241, 9.207, 11.434], [7.177, 2.834, 20.522], [2.864, 1.136, 18.766], [1.734, 6.32, 18.481], [6.567, 5.258, 13.988], [7.176, 9.835, 20.523], [3.338, 1.08, 21.019], [0.189, 2.15, 18.152], [0.672, 6.33, 22.114], [7.22, 1.082, 22.479], [9.704, 6.332, 20.72], [9.704, 2.831, 20.722], [6.645, 2.956, 18.333], [1.967, 4.58, 22.49], [0.673, 2.83, 22.115], [0.664, 10.281, 16.893], [3.056, 9.419, 16.708], [6.324, 1.05, 14.817], [7.22, 4.582, 22.478], [5.927, 2.829, 22.109], [7.801, 7.039, 16.524], [8.59, 4.581, 21.007], [1.918, 2.994, 18.41], [4.259, 4.654, 16.543], [7.021, 9.673, 18.433], [10.026, 1.08, 22.535], [0.6, 4.734, 18.376], [7.625, 9.1, 14.659], [4.78, 1.079, 22.54], [8.261, 3.452, 13.883], [5.249, 7.598, 13.422], [0.673, 9.829, 22.115], [10.026, 4.581, 22.536], [1.926, 6.333, 20.533], [8.059, 2.627, 17.052], [9.459, 0.958, 17.088], [8.256, 4.603, 18.864], [4.97, 0.854, 16.298], [9.703, 9.83, 20.724], [9.908, 8.017, 15.306], [2.681, 6.672, 16.731], [4.451, 9.83, 20.727], [5.927, 6.329, 22.108], [1.967, 1.083, 22.492], [4.78, 8.079, 22.54], [4.46, 7.924, 17.081], [8.59, 1.08, 21.007], [8.319, 8.055, 18.99], [1.925, 2.834, 20.532], [7.178, 6.334, 20.522], [7.272, 6.386, 18.373], [5.038, 6.393, 15.85], [1.968, 8.082, 22.489], [3.339, 8.08, 21.018], [3.192, 8.136, 18.911], [0.252, 6.857, 13.564], [4.78, 4.58, 22.54], [7.219, 8.081, 22.477], [8.49, 0.738, 18.868], [1.962, 9.822, 18.425], [1.336, 8.408, 15.997], [10.026, 8.079, 22.537], [4.451, 2.83, 20.727], [5.81, 7.813, 18.548], [5.927, 9.829, 22.109], [8.591, 8.08, 21.007], [5.851, 4.887, 17.933], [3.363, 1.329, 15.225], [5.952, 0.966, 18.263], [4.451, 6.329, 20.726], [3.338, 4.58, 21.019], [1.925, 9.836, 20.533], [3.207, 4.648, 18.765], [5.672, 6.466, 14.255], [2.231, 3.788, 16.458], [1.754, 7.988, 14.191], [7.971, 4.928, 13.578], [9.568, 3.83, 17.628], [4.711, 10.161, 12.572], [8.454, 9.615, 16.938], [6.223, 3.279, 13.757], [0.775, 8.005, 18.027], [-0.271, 3.101, 15.752], [8.621, 9.317, 11.393], [5.243, 8.665, 12.447], [9.059, 2.605, 14.776], [7.807, 0.114, 12.676], [6.307, 0.427, 11.433], [4.32, 3.703, 14.612]]}, "run_times": ["melt and quench of 2 cells with the learned potential PET-MAD, 64 runs (160 atoms): 2,148 to 7,943 s each on 4 vCPUs (AMD EPYC, Intel Xeon).", "r²SCAN relaxation, 126 runs (160 atoms): 101 to 791 s each on 16 vCPUs (AMD EPYC, Intel Xeon).", "HSE06 single point, 4 runs (160 atoms): 426 to 880 s each on 16 vCPUs (AMD EPYC, Intel Xeon)."]}